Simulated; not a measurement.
{"series": "Oxygen vacancies in whole cells of amorphous In–Ga–Zn oxides with In:Ga = 2:1", "what_changes": "Zn's share of the cations, and the rate of cooling where the members' names differ in it", "about": "These values are gathered from the members' own records, and the series may have further members that aren't given here. A pair of members is compared in the methods that have both. The methods disagree on it if two put it in opposite orders, each by more than any stated margin, and it's otherwise too close to tell if one is within that margin. Signs are counted likewise. A percentage is null where the mean size is within the margin. Agreement between methods doesn't show that they're right.", "quantities": [{"quantity": "the mean over cells of the level (+2/0) between a cell's lowest forms, from the conduction edge, in eV", "methods_and_checks": ["Plane-wave PAW DFT, in periodic amorphous cells of about 72 metal atoms that a learned potential quenched and r²SCAN relaxed. r²SCAN found the structures, and the hybrids are single points there. DD-PBE0 has 1/ε∞ of exact exchange, and HISS is a double range-separated hybrid. \"HSE06, relaxed\" is no single point, but has each structure converged again in HSE06. The hybrids ran only at each cell's weightiest sites and saddles, of which there are mostly 10 to 25. The ionised vacancy's lowest site is the lowest of a search with a short anneal, net of any lasting gain that was found in the glass, and without changes that span the cell, which can lie lower. A neutral form counts only if it keeps its electrons, though one that gives them to the conduction band may lie lower. The methods share their cells, so they can agree on a difference that is only the cells' scatter, and the margin is only about one standard error of a difference. A formation energy has the Fermi level at the same method's conduction edge, with the atoms at rest, counts O from ½O₂ and H from ½H₂, and has Kumagai and Oba's correction for a charge's images, as the mean over the cell's converged structures at that charge. The level is the Fermi level at which the lowest forms that were found at the two charges tie, wherever they lie in the cell. It's counted from that edge, so one in the gap is negative. We found no measured thermodynamic level or formation energy of this defect in an amorphous film, so those and their trends with composition are unchecked. In crystalline ZnO, each method makes the vacancy deep, with no stable +1 charge, as is observed. Its filled level's depth there was 32% (1.0 eV) less than its absorption peak's energy in HSE06, which misses our bar of 0.8 eV, and 9 to 11% less in DD-PBE0 and HISS. With no bar set, 53 neutral vacancies' filled levels in amorphous InGaZnO₄ were compared with the mean optical depths of states in two sorts of transistor, which were put down to vacancies only by comparison with DFT. On average HSE06's were 17 and 31% too shallow, DD-PBE0's 36 and 13% too deep, and HISS's within 15%. HSE06's gap of amorphous InGaZnO₄ is 21% under measured ones, and DD-PBE0's and HISS's are 8 to 9% over."], "members": [{"member": "In:Ga:Zn = 2:1:0, cooled at 10 K/ps", "note": "8 cells have it, and the standard error is about 0.03. In 2 of those cells it rests on a trap that is shallow in r²SCAN, and half or more of such forms ionised in a larger cell.", "r²SCAN": 0.65, "HSE06": 0.51, "DD-PBE0": 0.19, "HISS": 0.3, "HSE06, relaxed": 0.47}, {"member": "In:Ga:Zn = 2:1:1, cooled at 10 K/ps", "note": "8 cells have it, and the standard error is about 0.06.", "r²SCAN": 0.47, "HSE06": 0.28, "DD-PBE0": -0.08, "HISS": 0.02, "HSE06, relaxed": 0.24}, {"member": "In:Ga:Zn = 4:2:3, cooled at 10 K/ps", "note": "6 cells have it, and the standard error is about 0.04.", "r²SCAN": 0.45, "HSE06": 0.28, "DD-PBE0": -0.08, "HISS": 0.01, "HSE06, relaxed": 0.25}, {"member": "In:Ga:Zn = 2:1:2, cooled at 10 K/ps", "note": "7 cells have it, and the standard error is about 0.07.", "r²SCAN": 0.52, "HSE06": 0.3, "DD-PBE0": -0.05, "HISS": 0.04, "HSE06, relaxed": 0.27}, {"member": "In:Ga:Zn = 2:1:3, cooled at 10 K/ps", "note": "7 cells have it, and the standard error is about 0.06. In 1 of those cells it rests on a trap that is shallow in r²SCAN, and half or more of such forms ionised in a larger cell.", "r²SCAN": 0.61, "HSE06": 0.46, "DD-PBE0": 0.12, "HISS": 0.21, "HSE06, relaxed": 0.42}], "agreement": {"margin": 0.09, "all methods": {"on_each_member's_sign": {"agree": 2, "disagree": 0, "too_close_to_tell": 3}, "on_each_pair's_order": {"agree": 5, "disagree": 0, "too_close_to_tell": 5}}, "HSE06 against r²SCAN": {"on_each_member's_sign": {"agree": 5, "disagree": 0}, "on_each_pair's_order": {"agree": 5, "disagree": 0, "too_close_to_tell": 5}, "mean_difference": -0.174, "mean_absolute_difference_as_percent_of_the_mean_size": 32.2, "mean_absolute_difference_in_changes_between_members_as_percent_of_their_mean_size": 37.0}, "DD-PBE0 against r²SCAN": {"on_each_member's_sign": {"agree": 2, "disagree": 0, "too_close_to_tell": 3}, "on_each_pair's_order": {"agree": 5, "disagree": 0, "too_close_to_tell": 5}, "mean_difference": -0.52, "mean_absolute_difference_as_percent_of_the_mean_size": 96.3, "mean_absolute_difference_in_changes_between_members_as_percent_of_their_mean_size": 51.9}, "HISS against r²SCAN": {"on_each_member's_sign": {"agree": 2, "disagree": 0, "too_close_to_tell": 3}, "on_each_pair's_order": {"agree": 5, "disagree": 0, "too_close_to_tell": 5}, "mean_difference": -0.424, "mean_absolute_difference_as_percent_of_the_mean_size": 78.5, "mean_absolute_difference_in_changes_between_members_as_percent_of_their_mean_size": 57.4}, "HSE06, relaxed against r²SCAN": {"on_each_member's_sign": {"agree": 5, "disagree": 0}, "on_each_pair's_order": {"agree": 5, "disagree": 0, "too_close_to_tell": 5}, "mean_difference": -0.21, "mean_absolute_difference_as_percent_of_the_mean_size": 38.9, "mean_absolute_difference_in_changes_between_members_as_percent_of_their_mean_size": 33.3}}}, {"quantity": "the mean over cells of a cell's lowest formation energy at charge +2, with the Fermi level at the conduction edge, in eV", "methods_and_checks": ["Plane-wave PAW DFT, in periodic amorphous cells of about 72 metal atoms that a learned potential quenched and r²SCAN relaxed. r²SCAN found the structures, and the hybrids are single points there. DD-PBE0 has 1/ε∞ of exact exchange, and HISS is a double range-separated hybrid. \"HSE06, relaxed\" is no single point, but has each structure converged again in HSE06. The hybrids ran only at each cell's weightiest sites and saddles, of which there are mostly 10 to 25. The ionised vacancy's lowest site is the lowest of a search with a short anneal, net of any lasting gain that was found in the glass, and without changes that span the cell, which can lie lower. A neutral form counts only if it keeps its electrons, though one that gives them to the conduction band may lie lower. The methods share their cells, so they can agree on a difference that is only the cells' scatter, and the margin is only about one standard error of a difference. A formation energy has the Fermi level at the same method's conduction edge, with the atoms at rest, counts O from ½O₂ and H from ½H₂, and has Kumagai and Oba's correction for a charge's images, as the mean over the cell's converged structures at that charge. The level is the Fermi level at which the lowest forms that were found at the two charges tie, wherever they lie in the cell. It's counted from that edge, so one in the gap is negative. We found no measured thermodynamic level or formation energy of this defect in an amorphous film, so those and their trends with composition are unchecked. In crystalline ZnO, each method makes the vacancy deep, with no stable +1 charge, as is observed. Its filled level's depth there was 32% (1.0 eV) less than its absorption peak's energy in HSE06, which misses our bar of 0.8 eV, and 9 to 11% less in DD-PBE0 and HISS. With no bar set, 53 neutral vacancies' filled levels in amorphous InGaZnO₄ were compared with the mean optical depths of states in two sorts of transistor, which were put down to vacancies only by comparison with DFT. On average HSE06's were 17 and 31% too shallow, DD-PBE0's 36 and 13% too deep, and HISS's within 15%. HSE06's gap of amorphous InGaZnO₄ is 21% under measured ones, and DD-PBE0's and HISS's are 8 to 9% over."], "members": [{"member": "In:Ga:Zn = 2:1:0, cooled at 10 K/ps", "note": "8 cells have it, and the standard error is about 0.08.", "r²SCAN": 1.32, "HSE06": 1.32, "DD-PBE0": 2.0, "HISS": 2.09, "HSE06, relaxed": 1.4}, {"member": "In:Ga:Zn = 2:1:1, cooled at 10 K/ps", "note": "8 cells have it, and the standard error is about 0.05.", "r²SCAN": 1.63, "HSE06": 1.77, "DD-PBE0": 2.52, "HISS": 2.66, "HSE06, relaxed": 1.86}, {"member": "In:Ga:Zn = 4:2:3, cooled at 10 K/ps", "note": "6 cells have it, and the standard error is about 0.05.", "r²SCAN": 1.73, "HSE06": 1.84, "DD-PBE0": 2.59, "HISS": 2.77, "HSE06, relaxed": 1.91}, {"member": "In:Ga:Zn = 2:1:2, cooled at 10 K/ps", "note": "7 cells have it, and the standard error is about 0.08.", "r²SCAN": 1.51, "HSE06": 1.69, "DD-PBE0": 2.42, "HISS": 2.57, "HSE06, relaxed": 1.75}, {"member": "In:Ga:Zn = 2:1:3, cooled at 10 K/ps", "note": "7 cells have it, and the standard error is about 0.14.", "r²SCAN": 1.49, "HSE06": 1.57, "DD-PBE0": 2.27, "HISS": 2.41, "HSE06, relaxed": 1.63}], "agreement": {"margin": 0.19, "all methods": {"on_each_member's_sign": {"agree": 5, "disagree": 0}, "on_each_pair's_order": {"agree": 3, "disagree": 0, "too_close_to_tell": 7}}, "HSE06 against r²SCAN": {"on_each_member's_sign": {"agree": 5, "disagree": 0}, "on_each_pair's_order": {"agree": 3, "disagree": 0, "too_close_to_tell": 7}, "mean_difference": 0.102, "mean_absolute_difference_as_percent_of_the_mean_size": 6.6, "mean_absolute_difference_in_changes_between_members_as_percent_of_their_mean_size": 43.8}, "DD-PBE0 against r²SCAN": {"on_each_member's_sign": {"agree": 5, "disagree": 0}, "on_each_pair's_order": {"agree": 3, "disagree": 0, "too_close_to_tell": 7}, "mean_difference": 0.824, "mean_absolute_difference_as_percent_of_the_mean_size": 53.6, "mean_absolute_difference_in_changes_between_members_as_percent_of_their_mean_size": 59.4}, "HISS against r²SCAN": {"on_each_member's_sign": {"agree": 5, "disagree": 0}, "on_each_pair's_order": {"agree": 4, "disagree": 0, "too_close_to_tell": 6}, "mean_difference": 0.964, "mean_absolute_difference_as_percent_of_the_mean_size": 62.8, "mean_absolute_difference_in_changes_between_members_as_percent_of_their_mean_size": 72.9}, "HSE06, relaxed against r²SCAN": {"on_each_member's_sign": {"agree": 5, "disagree": 0}, "on_each_pair's_order": {"agree": 3, "disagree": 0, "too_close_to_tell": 7}, "mean_difference": 0.174, "mean_absolute_difference_as_percent_of_the_mean_size": 11.3, "mean_absolute_difference_in_changes_between_members_as_percent_of_their_mean_size": 42.7}}}, {"quantity": "the mean over cells of a cell's lowest formation energy at charge 0, with the Fermi level at the conduction edge, in eV", "methods_and_checks": ["Plane-wave PAW DFT, in periodic amorphous cells of about 72 metal atoms that a learned potential quenched and r²SCAN relaxed. r²SCAN found the structures, and the hybrids are single points there. DD-PBE0 has 1/ε∞ of exact exchange, and HISS is a double range-separated hybrid. \"HSE06, relaxed\" is no single point, but has each structure converged again in HSE06. The hybrids ran only at each cell's weightiest sites and saddles, of which there are mostly 10 to 25. The ionised vacancy's lowest site is the lowest of a search with a short anneal, net of any lasting gain that was found in the glass, and without changes that span the cell, which can lie lower. A neutral form counts only if it keeps its electrons, though one that gives them to the conduction band may lie lower. The methods share their cells, so they can agree on a difference that is only the cells' scatter, and the margin is only about one standard error of a difference. A formation energy has the Fermi level at the same method's conduction edge, with the atoms at rest, counts O from ½O₂ and H from ½H₂, and has Kumagai and Oba's correction for a charge's images, as the mean over the cell's converged structures at that charge. The level is the Fermi level at which the lowest forms that were found at the two charges tie, wherever they lie in the cell. It's counted from that edge, so one in the gap is negative. We found no measured thermodynamic level or formation energy of this defect in an amorphous film, so those and their trends with composition are unchecked. In crystalline ZnO, each method makes the vacancy deep, with no stable +1 charge, as is observed. Its filled level's depth there was 32% (1.0 eV) less than its absorption peak's energy in HSE06, which misses our bar of 0.8 eV, and 9 to 11% less in DD-PBE0 and HISS. With no bar set, 53 neutral vacancies' filled levels in amorphous InGaZnO₄ were compared with the mean optical depths of states in two sorts of transistor, which were put down to vacancies only by comparison with DFT. On average HSE06's were 17 and 31% too shallow, DD-PBE0's 36 and 13% too deep, and HISS's within 15%. HSE06's gap of amorphous InGaZnO₄ is 21% under measured ones, and DD-PBE0's and HISS's are 8 to 9% over."], "members": [{"member": "In:Ga:Zn = 2:1:0, cooled at 10 K/ps", "note": "8 cells have it, and the standard error is about 0.10.", "r²SCAN": 2.62, "HSE06": 2.34, "DD-PBE0": 2.37, "HISS": 2.7, "HSE06, relaxed": 2.34}, {"member": "In:Ga:Zn = 2:1:1, cooled at 10 K/ps", "note": "8 cells have it, and the standard error is about 0.09.", "r²SCAN": 2.57, "HSE06": 2.34, "DD-PBE0": 2.37, "HISS": 2.7, "HSE06, relaxed": 2.34}, {"member": "In:Ga:Zn = 4:2:3, cooled at 10 K/ps", "note": "6 cells have it, and the standard error is about 0.10.", "r²SCAN": 2.63, "HSE06": 2.4, "DD-PBE0": 2.44, "HISS": 2.78, "HSE06, relaxed": 2.4}, {"member": "In:Ga:Zn = 2:1:2, cooled at 10 K/ps", "note": "7 cells have it, and the standard error is about 0.07.", "r²SCAN": 2.55, "HSE06": 2.29, "DD-PBE0": 2.33, "HISS": 2.64, "HSE06, relaxed": 2.3}, {"member": "In:Ga:Zn = 2:1:3, cooled at 10 K/ps", "note": "7 cells have it, and the standard error is about 0.06.", "r²SCAN": 2.72, "HSE06": 2.48, "DD-PBE0": 2.51, "HISS": 2.83, "HSE06, relaxed": 2.48}], "agreement": {"margin": 0.14, "all methods": {"on_each_member's_sign": {"agree": 5, "disagree": 0}, "on_each_pair's_order": {"agree": 1, "disagree": 0, "too_close_to_tell": 9}}, "HSE06 against r²SCAN": {"on_each_member's_sign": {"agree": 5, "disagree": 0}, "on_each_pair's_order": {"agree": 1, "disagree": 0, "too_close_to_tell": 9}, "mean_difference": -0.248, "mean_absolute_difference_as_percent_of_the_mean_size": 9.5, "mean_absolute_difference_in_changes_between_members_as_percent_of_their_mean_size": null}, "DD-PBE0 against r²SCAN": {"on_each_member's_sign": {"agree": 5, "disagree": 0}, "on_each_pair's_order": {"agree": 1, "disagree": 0, "too_close_to_tell": 9}, "mean_difference": -0.214, "mean_absolute_difference_as_percent_of_the_mean_size": 8.2, "mean_absolute_difference_in_changes_between_members_as_percent_of_their_mean_size": null}, "HISS against r²SCAN": {"on_each_member's_sign": {"agree": 5, "disagree": 0}, "on_each_pair's_order": {"agree": 1, "disagree": 0, "too_close_to_tell": 9}, "mean_difference": 0.112, "mean_absolute_difference_as_percent_of_the_mean_size": 4.3, "mean_absolute_difference_in_changes_between_members_as_percent_of_their_mean_size": null}, "HSE06, relaxed against r²SCAN": {"on_each_member's_sign": {"agree": 5, "disagree": 0}, "on_each_pair's_order": {"agree": 1, "disagree": 0, "too_close_to_tell": 9}, "mean_difference": -0.246, "mean_absolute_difference_as_percent_of_the_mean_size": 9.4, "mean_absolute_difference_in_changes_between_members_as_percent_of_their_mean_size": null}}}, {"quantity": "the mean over cells of the long-range barrier at charge +2, in eV", "methods_and_checks": ["Plane-wave PAW DFT, in periodic amorphous cells of about 72 metal atoms that a learned potential quenched and r²SCAN relaxed. r²SCAN found the structures, and the hybrids are single points there. DD-PBE0 has 1/ε∞ of exact exchange, and HISS is a double range-separated hybrid. \"HSE06, relaxed\" is no single point, but has each structure converged again in HSE06. The hybrids ran only at each cell's weightiest sites and saddles, of which there are mostly 10 to 25. The ionised vacancy's lowest site is the lowest of a search with a short anneal, net of any lasting gain that was found in the glass, and without changes that span the cell, which can lie lower. A neutral form counts only if it keeps its electrons, though one that gives them to the conduction band may lie lower. The methods share their cells, so they can agree on a difference that is only the cells' scatter, and the margin is only about one standard error of a difference. D is the diffusivity of one defect of charge +2 on a cell's network of hops, and the barrier is that of the lowest way across it. D is the vacancy's, as the net flow of O that it carries, and not a tracer's. D at the edge is for the Fermi level at the conduction edge, if the ionised vacancy freely becomes the cell's lowest neutral one, which is assumed not to move. That one's hops would raise it, and a lower neutral form would lower it. It leaves out the charge +1, and the change in vibrations between those two. We found no measured barrier or rate that is known to be this defect's, so these values are unchecked. Models of films' anneals and transistors' drift that were built on like calculations have missed their tests against measurements."], "members": [{"member": "In:Ga:Zn = 2:1:0, cooled at 10 K/ps", "note": "8 cells have it, and the standard error is about 0.07.", "r²SCAN": 1.26, "HSE06": 1.33, "DD-PBE0": 1.35, "HISS": 1.53, "HSE06, relaxed": 1.32}, {"member": "In:Ga:Zn = 2:1:1, cooled at 10 K/ps", "note": "8 cells have it, and the standard error is about 0.07.", "r²SCAN": 1.32, "HSE06": 1.34, "DD-PBE0": 1.35, "HISS": 1.51, "HSE06, relaxed": 1.33}, {"member": "In:Ga:Zn = 4:2:3, cooled at 10 K/ps", "note": "6 cells have it, and the standard error is about 0.07.", "r²SCAN": 1.36, "HSE06": 1.46, "DD-PBE0": 1.48, "HISS": 1.6, "HSE06, relaxed": 1.45}, {"member": "In:Ga:Zn = 2:1:2, cooled at 10 K/ps", "note": "7 cells have it, and the standard error is about 0.05.", "r²SCAN": 1.43, "HSE06": 1.46, "DD-PBE0": 1.48, "HISS": 1.66, "HSE06, relaxed": 1.46}, {"member": "In:Ga:Zn = 2:1:3, cooled at 10 K/ps", "note": "7 cells have it, and the standard error is about 0.11.", "r²SCAN": 1.36, "HSE06": 1.42, "DD-PBE0": 1.43, "HISS": 1.6, "HSE06, relaxed": 1.42}], "agreement": {"margin": 0.15, "all methods": {"on_each_member's_sign": {"agree": 5, "disagree": 0}, "on_each_pair's_order": {"agree": 0, "disagree": 0, "too_close_to_tell": 10}}, "HSE06 against r²SCAN": {"on_each_member's_sign": {"agree": 5, "disagree": 0}, "on_each_pair's_order": {"agree": 0, "disagree": 0, "too_close_to_tell": 10}, "mean_difference": 0.056, "mean_absolute_difference_as_percent_of_the_mean_size": 4.2, "mean_absolute_difference_in_changes_between_members_as_percent_of_their_mean_size": null}, "DD-PBE0 against r²SCAN": {"on_each_member's_sign": {"agree": 5, "disagree": 0}, "on_each_pair's_order": {"agree": 0, "disagree": 0, "too_close_to_tell": 10}, "mean_difference": 0.072, "mean_absolute_difference_as_percent_of_the_mean_size": 5.3, "mean_absolute_difference_in_changes_between_members_as_percent_of_their_mean_size": null}, "HISS against r²SCAN": {"on_each_member's_sign": {"agree": 5, "disagree": 0}, "on_each_pair's_order": {"agree": 0, "disagree": 0, "too_close_to_tell": 10}, "mean_difference": 0.234, "mean_absolute_difference_as_percent_of_the_mean_size": 17.4, "mean_absolute_difference_in_changes_between_members_as_percent_of_their_mean_size": null}, "HSE06, relaxed against r²SCAN": {"on_each_member's_sign": {"agree": 5, "disagree": 0}, "on_each_pair's_order": {"agree": 0, "disagree": 0, "too_close_to_tell": 10}, "mean_difference": 0.05, "mean_absolute_difference_as_percent_of_the_mean_size": 3.7, "mean_absolute_difference_in_changes_between_members_as_percent_of_their_mean_size": null}}}, {"quantity": "the mean over cells of the formation energy at charge +2 at the top of the lowest way of hops across a cell, with the Fermi level at the conduction edge, in eV", "methods_and_checks": ["Plane-wave PAW DFT, in periodic amorphous cells of about 72 metal atoms that a learned potential quenched and r²SCAN relaxed. r²SCAN found the structures, and the hybrids are single points there. DD-PBE0 has 1/ε∞ of exact exchange, and HISS is a double range-separated hybrid. \"HSE06, relaxed\" is no single point, but has each structure converged again in HSE06. The hybrids ran only at each cell's weightiest sites and saddles, of which there are mostly 10 to 25. The ionised vacancy's lowest site is the lowest of a search with a short anneal, net of any lasting gain that was found in the glass, and without changes that span the cell, which can lie lower. A neutral form counts only if it keeps its electrons, though one that gives them to the conduction band may lie lower. The methods share their cells, so they can agree on a difference that is only the cells' scatter, and the margin is only about one standard error of a difference. A formation energy has the Fermi level at the same method's conduction edge, with the atoms at rest, counts O from ½O₂ and H from ½H₂, and has Kumagai and Oba's correction for a charge's images, as the mean over the cell's converged structures at that charge. The level is the Fermi level at which the lowest forms that were found at the two charges tie, wherever they lie in the cell. It's counted from that edge, so one in the gap is negative. We found no measured barrier or rate that is known to be this defect's, so these values are unchecked. Models of films' anneals and transistors' drift that were built on like calculations have missed their tests against measurements."], "members": [{"member": "In:Ga:Zn = 2:1:0, cooled at 10 K/ps", "note": "8 cells have it, and the standard error is about 0.11.", "r²SCAN": 2.58, "HSE06": 2.65, "DD-PBE0": 3.34, "HISS": 3.62, "HSE06, relaxed": 2.72}, {"member": "In:Ga:Zn = 2:1:1, cooled at 10 K/ps", "note": "8 cells have it, and the standard error is about 0.09.", "r²SCAN": 2.94, "HSE06": 3.11, "DD-PBE0": 3.87, "HISS": 4.17, "HSE06, relaxed": 3.19}, {"member": "In:Ga:Zn = 4:2:3, cooled at 10 K/ps", "note": "6 cells have it, and the standard error is about 0.07.", "r²SCAN": 3.09, "HSE06": 3.3, "DD-PBE0": 4.07, "HISS": 4.37, "HSE06, relaxed": 3.36}, {"member": "In:Ga:Zn = 2:1:2, cooled at 10 K/ps", "note": "6 cells have it, and the standard error is about 0.06.", "r²SCAN": 2.93, "HSE06": 3.13, "DD-PBE0": 3.89, "HISS": 4.22, "HSE06, relaxed": 3.2}, {"member": "In:Ga:Zn = 2:1:3, cooled at 10 K/ps", "note": "7 cells have it, and the standard error is about 0.13.", "r²SCAN": 2.85, "HSE06": 2.99, "DD-PBE0": 3.7, "HISS": 4.01, "HSE06, relaxed": 3.05}], "agreement": {"margin": 0.18, "all methods": {"on_each_member's_sign": {"agree": 5, "disagree": 0}, "on_each_pair's_order": {"agree": 5, "disagree": 0, "too_close_to_tell": 5}}, "HSE06 against r²SCAN": {"on_each_member's_sign": {"agree": 5, "disagree": 0}, "on_each_pair's_order": {"agree": 5, "disagree": 0, "too_close_to_tell": 5}, "mean_difference": 0.158, "mean_absolute_difference_as_percent_of_the_mean_size": 5.5, "mean_absolute_difference_in_changes_between_members_as_percent_of_their_mean_size": 30.6}, "DD-PBE0 against r²SCAN": {"on_each_member's_sign": {"agree": 5, "disagree": 0}, "on_each_pair's_order": {"agree": 5, "disagree": 0, "too_close_to_tell": 5}, "mean_difference": 0.896, "mean_absolute_difference_as_percent_of_the_mean_size": 31.1, "mean_absolute_difference_in_changes_between_members_as_percent_of_their_mean_size": 49.5}, "HISS against r²SCAN": {"on_each_member's_sign": {"agree": 5, "disagree": 0}, "on_each_pair's_order": {"agree": 5, "disagree": 0, "too_close_to_tell": 5}, "mean_difference": 1.2, "mean_absolute_difference_as_percent_of_the_mean_size": 41.7, "mean_absolute_difference_in_changes_between_members_as_percent_of_their_mean_size": 55.9}, "HSE06, relaxed against r²SCAN": {"on_each_member's_sign": {"agree": 5, "disagree": 0}, "on_each_pair's_order": {"agree": 5, "disagree": 0, "too_close_to_tell": 5}, "mean_difference": 0.226, "mean_absolute_difference_as_percent_of_the_mean_size": 7.9, "mean_absolute_difference_in_changes_between_members_as_percent_of_their_mean_size": 29.7}}}, {"quantity": "the mean over cells of log10 of D, in cm²/s, at 300 °C", "methods_and_checks": ["Plane-wave PAW DFT, in periodic amorphous cells of about 72 metal atoms that a learned potential quenched and r²SCAN relaxed. r²SCAN found the structures, and the hybrids are single points there. DD-PBE0 has 1/ε∞ of exact exchange, and HISS is a double range-separated hybrid. \"HSE06, relaxed\" is no single point, but has each structure converged again in HSE06. The hybrids ran only at each cell's weightiest sites and saddles, of which there are mostly 10 to 25. The ionised vacancy's lowest site is the lowest of a search with a short anneal, net of any lasting gain that was found in the glass, and without changes that span the cell, which can lie lower. A neutral form counts only if it keeps its electrons, though one that gives them to the conduction band may lie lower. The methods share their cells, so they can agree on a difference that is only the cells' scatter, and the margin is only about one standard error of a difference. D is the diffusivity of one defect of charge +2 on a cell's network of hops, and the barrier is that of the lowest way across it. D is the vacancy's, as the net flow of O that it carries, and not a tracer's. D at the edge is for the Fermi level at the conduction edge, if the ionised vacancy freely becomes the cell's lowest neutral one, which is assumed not to move. That one's hops would raise it, and a lower neutral form would lower it. It leaves out the charge +1, and the change in vibrations between those two. We found no measured barrier or rate that is known to be this defect's, so these values are unchecked. Models of films' anneals and transistors' drift that were built on like calculations have missed their tests against measurements."], "members": [{"member": "In:Ga:Zn = 2:1:0, cooled at 10 K/ps", "note": "8 cells have it, and the standard error is about 0.6.", "r²SCAN": -12.2, "HSE06": -12.5, "DD-PBE0": -12.7, "HSE06, relaxed": -12.4}, {"member": "In:Ga:Zn = 2:1:1, cooled at 10 K/ps", "note": "8 cells have it, and the standard error is about 0.6.", "r²SCAN": -13.1}, {"member": "In:Ga:Zn = 4:2:3, cooled at 10 K/ps", "note": "6 cells have it, and the standard error is about 0.6.", "HSE06": -13.3, "DD-PBE0": -13.4, "HISS": -14.5, "HSE06, relaxed": -13.2}, {"member": "In:Ga:Zn = 2:1:2, cooled at 10 K/ps", "note": "7 cells have it, and the standard error is about 0.5.", "r²SCAN": -14.1, "HSE06": -14.1, "DD-PBE0": -14.2, "HISS": -15.5, "HSE06, relaxed": -14.1}, {"member": "In:Ga:Zn = 2:1:3, cooled at 10 K/ps", "note": "7 cells have it, and the standard error is about 1.1.", "HSE06": -13.5, "DD-PBE0": -13.6, "HSE06, relaxed": -13.5}]}, {"quantity": "the mean over cells of log10 of D at the edge, in cm²/s, at 300 °C", "methods_and_checks": ["Plane-wave PAW DFT, in periodic amorphous cells of about 72 metal atoms that a learned potential quenched and r²SCAN relaxed. r²SCAN found the structures, and the hybrids are single points there. DD-PBE0 has 1/ε∞ of exact exchange, and HISS is a double range-separated hybrid. \"HSE06, relaxed\" is no single point, but has each structure converged again in HSE06. The hybrids ran only at each cell's weightiest sites and saddles, of which there are mostly 10 to 25. The ionised vacancy's lowest site is the lowest of a search with a short anneal, net of any lasting gain that was found in the glass, and without changes that span the cell, which can lie lower. A neutral form counts only if it keeps its electrons, though one that gives them to the conduction band may lie lower. The methods share their cells, so they can agree on a difference that is only the cells' scatter, and the margin is only about one standard error of a difference. D is the diffusivity of one defect of charge +2 on a cell's network of hops, and the barrier is that of the lowest way across it. D is the vacancy's, as the net flow of O that it carries, and not a tracer's. D at the edge is for the Fermi level at the conduction edge, if the ionised vacancy freely becomes the cell's lowest neutral one, which is assumed not to move. That one's hops would raise it, and a lower neutral form would lower it. It leaves out the charge +1, and the change in vibrations between those two. We found no measured barrier or rate that is known to be this defect's, so these values are unchecked. Models of films' anneals and transistors' drift that were built on like calculations have missed their tests against measurements."], "members": [{"member": "In:Ga:Zn = 2:1:0, cooled at 10 K/ps", "note": "8 cells have it, and the standard error is about 0.6.", "r²SCAN": -12.2, "HSE06": -12.5, "DD-PBE0": -12.7, "HSE06, relaxed": -12.4}, {"member": "In:Ga:Zn = 2:1:1, cooled at 10 K/ps", "note": "8 cells have it, and the standard error is about 0.8.", "r²SCAN": -13.1}, {"member": "In:Ga:Zn = 4:2:3, cooled at 10 K/ps", "note": "6 cells have it, and the standard error is about 0.6.", "HSE06": -13.3, "HSE06, relaxed": -13.2}, {"member": "In:Ga:Zn = 2:1:2, cooled at 10 K/ps", "note": "7 cells have it, and the standard error is about 0.5.", "r²SCAN": -14.1, "HSE06": -14.1, "HSE06, relaxed": -14.1}, {"member": "In:Ga:Zn = 2:1:3, cooled at 10 K/ps", "note": "7 cells have it, and the standard error is about 1.1.", "HSE06": -13.5, "HSE06, relaxed": -13.5}]}]}